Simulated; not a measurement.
{"formula": "CoInZrSe3", "space_group": "Cmcm", "property": "altermagnetism and spin splitting", "method": {"name": "r²SCAN", "program": "dft", "known_error": "Its classing of a given order agreed with a second analysis for all 137 antiferromagnets in our tests, so it is as sure as the calculated order and structure."}, "notes": ["In the calculated order, spins are opposed in all of the Co–Co pairs at 3.80 Å and in none at 5.22 Å. The real crystal's pattern can be another.", "The remaining notes are on the crystal's structure and ground state.", "r²SCAN's large moments can open a gap in a chalcogenide or pnictide of Fe, Co or Ni that is really a metal, as FeSe is, though a real gap may also be over twice as wide.", "r²SCAN can choose the wrong magnetic order, or give one to a crystal that really has none.", "r²SCAN puts the magnetic metals Cr, Fe and Co too low in energy beside many of their compounds, so this crystal's energy above the hull may be too high."], "structure": {"cell": {"a": 3.798, "b": 14.534, "c": 10.143}, "sites": [["Co", "4c", 0, 0.4581, 0.25], ["In", "4c", 0, 0.7427, 0.25], ["Zr", "4a", 0, 0, 0], ["Se", "4c", 0, 0.0656, 0.25], ["Se", "8f", 0, 0.3705, 0.0513]], "relaxed_in": "r²SCAN", "starting_structure": "a calculated one from the Open Quantum Materials Database"}, "values": {"is_altermagnet": false, "largest_spin_moment_within_a_sphere_μB": 1.81}, "ground_state": {"method": "r²SCAN", "program": "dft", "energy_above_hull_meV_per_atom": 105, "magnetic_order": "antiferromagnetic"}, "notes_on_the_results": {"notes": ["It isn't an altermagnet, since a translation takes one spin's atoms to the other's, which makes the two spins' bands the same at every k-point. None of the orders that were searched is one."]}}